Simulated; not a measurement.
{"formula": "Ba2Sr8Mg", "space_group": "C2/m", "property": "magnetic moments under pressure", "method": {"name": "r²SCAN, from cells of slightly less and more volume with the shape and atoms relaxed, at 0 K", "program": "dft", "known_error": "In our tests of r²SCAN on three strongly magnetic metals, the net moment's fall with pressure was within 12% of the measured one in two of them, but three times too small in YFe₂, and in 29 crystals whose d ln m/d ln V was 1 or more, another meta-GGA found no magnetic order in half, and typically differed by a factor of two in the rest."}, "caution": "The crystal's structure or ground state is in some doubt; see the notes after the results.", "values": {"log_moment_slope_with_log_volume": 0.52, "hydrostatic_bulk_modulus_GPa": 11.8}, "structure": {"cell": {"a": 19.561, "b": 6.801, "c": 10.449, "beta": 120.64}, "sites": [["Ba", "4i", 0.3712, 0, 0.8309], ["Sr", "4i", 0.0855, 0, 0.4342], ["Sr", "4i", 0.1741, 0, 0.9117], ["Sr", "4i", 0.2743, 0, 0.3695], ["Sr", "4i", 0.451, 0, 0.2815], ["Mg", "2a", 0, 0, 0]], "relaxed_in": "r²SCAN", "starting_structure": "a calculated one from the Alexandria database"}, "ground_state": {"method": "r²SCAN", "program": "dft", "energy_above_hull_meV_per_atom": 44, "magnetic_order": "ferromagnetic", "kind_of_order_is_decided_in_this_method": false}, "notes_on_the_results": {"notes": ["With 2% less and more volume (steps of 0.02 in ln V), and the shape and atoms relaxed, in the same magnetic order, the pressure changes by +0.24 and −0.23 GPa, which is a bulk modulus of 11.8 GPa. Each 1% of volume changes a by 0.32%, b by 0.33% and c by 0.39%, and the angles too.", "The integral of the spin density's size, which is 0.43 μB per atom, changes by −1.06% when squeezed and by +1.00% when stretched, so d ln m/d ln V is 0.52. The net moment changes by −0.023 and +0.030 μB per formula unit.", "The remaining notes are on the crystal's structure and ground state.", "The magnetic order is undecided, since a rougher run with opposed spins, which are slight within the atomic spheres, ended near or below parallel spins and wasn't followed up. DFT often gives a metal weak moments that the real one lacks, so this one's may not be real."]}, "run_times": {"this_property": ["r²SCAN relaxation in a fixed cell, 9 runs (11 atoms, 200 k-points, spin-polarised): from 58 s (1 step) to 4.0 min (2 steps) on 16 vCPUs, summing to 24 min."]}}